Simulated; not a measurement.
{"formula": "CuTi3V2(PO4)6", "space_group": "P1", "property": "effective masses", "method": {"name": "r²SCAN+U without spin–orbit coupling or phonons, as the bare bands' conductivity masses, averaged over each edge's carriers at 300 K", "program": "The DFT code and BoltzTraP2 26.3.1"}, "notes": ["A carrier's mass is the harmonic mean over directions.", "The distance to the next band is the least at one k-point, among the states within 0.1 eV of the edge.", "A density-of-states mass is that of one band with both spins which would hold as many carriers.", "The moments are held in their order, which a real crystal may have lost at 300 K. Another order, even of nearly the same energy, can halve or double a heavy mass.", "Values are capped at 50 mₑ. A heavier mass is only rough, and the interpolation's noise can make it far too light.", "These masses can depend strongly on the U, and with the same U two codes differed by a quarter in one of our tests. Real carriers in such a crystal may hop as small polarons, which are left out.", "Coordinates of k are in the reciprocal axes of the conventional cell.", "The remaining notes are on the crystal's structure and ground state.", "r²SCAN binds monovalent Cu in oxides too weakly against divalent Cu and the metal, by about 0.1 eV for each Cu atom in our test against measurement. So it makes Cu₂O unstable against CuO and Cu, though the real one is stable.", "r²SCAN+U can choose the wrong magnetic order, or give one to a crystal that really has none."], "caution": "Some of these results are doubtful; see the notes after them.", "values": {"electron_mass_mₑ": 34, "electron_masses_by_direction_mₑ": {"at 10° from [11−1]": 15, "at 16° from [1−11]": "over 50", "at 12° from [1−1−1]": "over 50"}, "electron_density_of_states_mass_mₑ": 9.9, "effective_density_of_conduction_states_at_300_K_per_cm3": 7.8e+20, "conduction_bottom_at": "zone-boundary point k = (0, 0.5, 0.5)", "distance_to_the_next_conduction_band_of_its_spin_eV": 0.35, "distance_to_the_conduction_bottom_of_the_other_spin_eV": 0.49, "hole_mass_mₑ": "over 50", "hole_masses_by_direction_mₑ": {"at 6° from a": "over 50", "at 10° from the normal to the ac plane": "over 50", "at 11° from the normal to the ab plane": "over 50"}, "hole_density_of_states_mass_mₑ": 14, "effective_density_of_valence_states_at_300_K_per_cm3": 1.3e+21, "valence_top_at": "zone-boundary point k = (0.5, 0, 0.5)", "distance_to_the_next_valence_band_of_its_spin_eV": 0.03, "distance_to_the_valence_top_of_the_other_spin_eV": 1.12}, "structure": {"cell": {"a": 8.427, "b": 8.448, "c": 8.505, "alpha": 60.87, "beta": 60.56, "gamma": 61.27}, "sites": [["Cu", "1a", 0, 0, 0], ["Ti", "1a", 0.2846, 0.2809, 0.2928], ["Ti", "1a", 0.4946, 0.4939, 0.5066], ["Ti", "1a", 0.7874, 0.7836, 0.7971], ["V", "1a", 0.1416, 0.1354, 0.1496], ["V", "1a", 0.6405, 0.6374, 0.6494], ["P", "1a", 0.0979, 0.6813, 0.4042], ["P", "1a", 0.1887, 0.5961, 0.9054], ["P", "1a", 0.3904, 0.0913, 0.6943], ["P", "1a", 0.6033, 0.8912, 0.1937], ["P", "1a", 0.6849, 0.3911, 0.1067], ["P", "1a", 0.8926, 0.1886, 0.6066], ["O", "1a", 0.0222, 0.646, 0.8412], ["O", "1a", 0.0558, 0.1915, 0.4094], ["O", "1a", 0.101, 0.8711, 0.2487], ["O", "1a", 0.143, 0.5169, 0.3412], ["O", "1a", 0.1664, 0.7445, 0.9666], ["O", "1a", 0.1961, 0.3971, 0.0647], ["O", "1a", 0.228, 0.0888, 0.8858], ["O", "1a", 0.2489, 0.6196, 0.4915], ["O", "1a", 0.3311, 0.1334, 0.5302], ["O", "1a", 0.3852, 0.5661, 0.7409], ["O", "1a", 0.4055, 0.0517, 0.2037], ["O", "1a", 0.4691, 0.2481, 0.6396], ["O", "1a", 0.5251, 0.3227, 0.1474], ["O", "1a", 0.5517, 0.8958, 0.7118], ["O", "1a", 0.5727, 0.7311, 0.3915], ["O", "1a", 0.615, 0.4754, 0.2625], ["O", "1a", 0.6452, 0.8243, 0.0334], ["O", "1a", 0.7005, 0.5513, 0.9096], ["O", "1a", 0.7321, 0.3845, 0.5715], ["O", "1a", 0.7611, 0.9505, 0.1595], ["O", "1a", 0.8262, 0.022, 0.6589], ["O", "1a", 0.876, 0.2381, 0.1091], ["O", "1a", 0.8984, 0.6972, 0.5642], ["O", "1a", 0.9494, 0.1711, 0.7551]], "relaxed_in": "r²SCAN+U (U = 1.4 eV on Ti and 1 eV on V)", "starting_structure": "a calculated one from the Materials Project"}, "ground_state": {"method": "r²SCAN+U", "program": "dft", "energy_above_hull_meV_per_atom": 68, "magnetic_order": "ferrimagnetic", "kind_of_order_is_decided_in_this_method": false}, "notes_on_the_results": {"notes": ["Electrons, whose edge lies at the zone-boundary point k = (0, 0.5, 0.5): 15.4 mₑ at 10° from [11−1], 70 at 16° from [1−11] and 110 at 12° from [1−1−1], with a harmonic mean of 33.8. Their density-of-states mass, that of one band with both spins which would hold as many carriers as all their valleys do, is 9.89 mₑ. At the edge's own wavevector, the next band of its spin lies 0.46 eV higher. Among the states within 0.1 eV of the edge, that vertical distance falls to about 0.35 eV. The other spin's edge lies about 0.49 eV higher.", "Holes, whose edge lies at the zone-boundary point k = (0.5, 0, 0.5): 58 mₑ at 6° from a, 270 at 10° from the normal to the ac plane and 490 at 11° from the normal to the ab plane, with a harmonic mean of 130. Their density-of-states mass, that of one band with both spins which would hold as many carriers as all their valleys do, is 13.9 mₑ. At the edge's own wavevector, the next band of its spin lies 0.08 eV lower. Among the states within 0.1 eV of the edge, that vertical distance falls to about 0.03 eV. The other spin's edge lies about 1.12 eV lower.", "HSE06 puts the conduction bottom at Γ, so the electrons' masses may differ from these.", "The gap of these bands, 0.47 eV, is well under HSE06's, 1.63, but HSE06 can overstate the gaps of such compounds, so either may be the nearer.", "The real crystal may be a metal, without these band edges.", "The remaining notes are on the crystal's structure and ground state.", "The crystal's relaxation began in space group R3 with 36 atoms in the primitive cell, and didn't keep that symmetry.", "The magnetic order is undecided, since the lowest states are too close to rank with confidence.", "The crystal has moments on Cu, which has no U, and in our tests on such compounds the gap in r²SCAN+U was typically a third of HSE06's."], "on_the_method": {"known_error": "We have no test on magnets or on bands as narrow as its electrons' and holes', whose masses depend strongly on the functional and the U, and whose real carriers often hop as small polarons."}}, "run_times": {"this_property": ["r²SCAN+U single point with band energies, 4 runs (36 atoms, 128 k-points, spin-polarised): from 2.6 min (bands at 63 k-points) to 6.7 min (bands at 320 k-points) on 16 vCPUs (AMD EPYC), summing to 19 min.", "BoltzTraP2, band interpolation and Boltzmann transport (36 atoms, 8 bands, 133 irreducible k-points): 5 s on 4 vCPUs (AMD EPYC).", "Together these used 5.0 vCPU-hours."]}}